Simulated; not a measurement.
{"formula": "Zr8ZnC4", "space_group": "I4/m", "property": "plasma frequency and Fermi velocity", "method": {"name": "r²SCAN", "program": "The DFT code and BoltzTraP2 26.3.1", "known_error": "In our tests on 28 metals, its plasma frequencies missed the measured ones by 13% in the median and were mostly too high, most of all in the magnets Fe and FeSn, at 1.7 and 2.6 times the measured."}, "notes": ["BoltzTraP2 interpolated the bands from 275 irreducible k-points. The sums over the Fermi surface are at 300 K, without spin–orbit coupling. The plasma frequency is Drude's, unscreened. All electrons are taken to have one mean free path λ, which isn't calculated. Correlations that make electrons heavier are left out."], "values": {"plasma_frequency_eV": 2.45, "rms_fermi_velocity_1e5_m_per_s": 2.73, "resistivity_times_mean_free_path_1e-16_ohm_m2": 23.7, "lowest_plasma_frequency_eV": 2.08, "highest_plasma_frequency_eV": 3.07, "resistivity_times_mean_free_path_along_best_axis_1e-16_ohm_m2": 15.6, "resistivity_times_mean_free_path_along_worst_axis_1e-16_ohm_m2": 32.0}, "structure": {"cell": {"a": 11.518, "c": 3.369}, "sites": [["Zr", "8h", 0.0425, 0.3411, 0], ["Zr", "8h", 0.3155, 0.3536, 0], ["Zn", "2a", 0, 0, 0], ["C", "8h", 0.1549, 0.6803, 0]], "relaxed_in": "r²SCAN", "starting_structure": "a calculated one from the Alexandria database"}, "ground_state": {"method": "r²SCAN", "program": "dft", "energy_above_hull_meV_per_atom": 91, "magnetic_order": "none"}, "notes_on_the_results": {"notes": ["The plasma frequency is 2.08 eV in the ab plane and 3.07 along c, with a root mean square of 2.45. On their own k-mesh, these sums have 0.53 states per eV and atom at the Fermi level.", "The resistivity times λ is 32.0 × 10⁻¹⁶ Ω m² in the ab plane and 15.6 along c, with a harmonic mean of 23.7.", "The remaining notes are on the crystal's structure and ground state.", "The crystal's relaxation began in space group C2/m with 13 atoms in the primitive cell, and ended within 0.03 Å of the higher symmetry of space group I4/m."]}, "run_times": {"this_property": ["r²SCAN single point with band energies, 3 runs (13 atoms, 192 k-points): from 12 s (bands at 95 k-points) to 42 s (bands at 320 k-points) on 16 vCPUs, summing to 67 s.", "BoltzTraP2, band interpolation and Boltzmann transport, 2 runs (13 atoms, 8 bands): 3 s (95 irreducible k-points) and 3 s (275 irreducible k-points) on 4 vCPUs (Intel Xeon).", "Together these used 18 vCPU-minutes."]}}